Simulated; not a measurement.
{"formula": "K2Mo2O7", "space_group": "P-1", "property": "the electronic and static permittivities, Born charges and optical vibrations at Γ", "method": {"name": "the dielectric response, starting from the crystal as relaxed in BLYP", "program": "our DFT code", "run_in": "BLYP", "as_run": ["Our DFT code calculated the response to a field and the vibrations at Γ by perturbation theory in BLYP, for the relaxed crystal."], "by_quantity": ["birefringence: BLYP, of the electrons alone, at long wavelengths; in size", "refractive index: BLYP, of the electrons alone, at long wavelengths"], "in_general": "Perturbation theory gives the electronic permittivity and, except in most magnets, the Born charges. Where it can't take the ground state's functional, another stands in. Harmonic vibrations give the ions' part. Against measurements, r²SCAN's electronic permittivity was typically 5% off (HSE06's 2%), at worst 31% high or 66% low, and the top frequency 3%. Across 120 crystals, r²SCAN's static permittivity was typically 4% off below 20, and 21% above. Our DFT code gives the electrons' response and force constants. A repeat uses VASP. Our own scripts take slopes where runs give only forces or Berry phases, impose symmetry and sum rules, find the modes, and apply Gonze and Lee's formulas."}, "notes": ["Our DFT code calculated the response to a field and the vibrations at Γ by perturbation theory in BLYP, for the relaxed crystal."], "structure": {"cell": {"a": 7.157, "b": 7.52, "c": 7.861, "alpha": 80.79, "beta": 69.55, "gamma": 85.61}, "sites": [["K", "2i", 0.2019, 0.3441, 0.3321], ["K", "2i", 0.2449, 0.8804, 0.0665], ["Mo", "2i", 0.2678, 0.405, 0.7958], ["Mo", "2i", 0.3268, 0.8506, 0.5544], ["O", "2i", -0.0093, 0.5985, 0.1624], ["O", "2i", 0.1351, 0.952, 0.72], ["O", "2i", 0.1993, 0.7248, 0.4604], ["O", "2i", 0.3336, 0.2708, 0.9739], ["O", "2i", 0.355, 0.6386, 0.7595], ["O", "2i", 0.3909, 0.3098, 0.5903], ["O", "2i", 0.429, 0.0358, 0.3692]], "relaxed_in": "BLYP", "starting_structure": "a measured one from the Crystallography Open Database"}, "values": {"electronic_permittivity": 3.06, "static_permittivity": 13.1, "refractive_index": 1.75, "birefringence": 0.227, "lowest_optical_vibration_at_Γ_in_cm⁻¹": 41, "highest_vibration_at_Γ_without_the_longitudinal_shift_in_cm⁻¹": 894, "highest_vibration_at_Γ_with_the_longitudinal_shift_in_cm⁻¹": 904}, "notes_on_the_results": {"notes": ["Electronic permittivity ε∞, with the ions held: principal values of 2.66, 3.07 and 3.45, with a mean of 3.06. Well below the gap and above the vibrations, the mean gives a refractive index of 1.750, and the birefringence is 0.227.", "Born charges in e, as means over directions, with their range over an element's sites: K +1.30 to +1.36, Mo +3.70 to +4.68, O −1.99 to −1.36.", "Static permittivity, with the ions free and the cell held: principal values of 7.44, 11.0 and 20.9, with a mean of 13.1. Of the 10.0 that the ions add to the mean, 3.12 comes from the vibration at 57 cm⁻¹ (kinetic energy 49% K, 38% O and 13% Mo), 1.61 from that at 68 cm⁻¹ (84% K) and 1.16 from that at 65 cm⁻¹ (80% K and 11% O). The polar vibrations' mean frequency, weighted by what each adds and taken over inverse squares, is 75 cm⁻¹.", "Optical vibrations at Γ, without the longitudinal shift, run from 41 to 894 cm⁻¹, and number 63. The lowest one's kinetic energy is 54% K, 27% O and 19% Mo, and the highest one's 90% O. With the field that a long polar wave brings, the highest frequency in any direction is 904 cm⁻¹."]}, "run_times": {"this_calculation": ["Our DFT code, BLYP DFPT Γ-point phonons, permittivity and Born charges with their ground state (22 atoms, 36 k-points, further k-points of its own for the field's response): 32 s on 16 vCPUs (AMD EPYC)."]}}